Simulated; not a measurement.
{"formula": "VC10N2H8F3", "space_group": "I222", "property": "relaxed structure and formation energy", "method": {"name": "r²SCAN+rVV10", "program": "dft", "known_error": "On molecular and organic crystals with hydrogen in our tests, none with a Hubbard U, it put 14 formation energies 0.1 eV per atom below their measured enthalpies, and made volumes 5% too small, on average. Its competing phases and elements may have used any of our builds. Put on one zero, their energies agreed within 0.13 meV per atom in nine of ten, but about one magnetic run in fifty ended in another state."}, "notes": ["The hull is built from a list of measured and predicted phases of these elements, in the same method. Most of those were relaxed by a learned potential and then loosely by DFT, which in a few left the potential's cell as it was.", "In our tests the cohesive energies of 22 transition metals missed by 0.4 eV per atom on average, and a compound carries its elements' errors in proportion.", "The formation energy leaves out zero-point energy, which matters with so much hydrogen.", "An organic compound can lie far above the hull and still keep, since its bonds change only over high barriers.", "A label such as H1 counts that element's sites, in the structure's order.", "The formation energy is relative to N₂ molecules, H₂ molecules, bcc V, graphite and F₂ molecules.", "Our list of phases has no other structure of this formula, so none was compared.", "Its gap is called direct or indirect in the zone of the magnetic cell, which is twice as large as the crystal's primitive cell and folds its bands.", "Without a U, the gap in r²SCAN+rVV10 of a compound with moments on an open d shell can be several times too narrow.", "r²SCAN+rVV10 can choose the wrong magnetic order, or give one to a crystal that really has none."], "values": {"formation_energy_eV_per_atom": -0.555, "energy_above_hull_meV_per_atom": 182, "cohesive_energy_eV_per_atom": 5.26, "band_gap_eV": 1.15, "gap_is_direct": true, "least_direct_gap_eV": 1.15, "density_g_per_cm3": 1.89, "volume_Å3_per_atom": 9.66, "magnetic_order": "antiferromagnetic", "kind_of_order_is_decided_in_this_method": true, "net_moment_μB_per_formula_unit": 0.0, "dimensions_of_bonding": 2, "is_polar": false, "nearest_neighbours_Å": {"H–C": 1.08, "N–C": 1.34, "C–C": 1.38, "V–F": 1.86}, "neighbours": {"N": "2 C at 1.34 Å (118° apart) and 1 V at 2.12 Å", "H1 and H2": "1 C at 1.08 to 1.09 Å", "V": "4 F (2 at 1.86 and 2 at 1.92 Å) and 2 N at 2.12 Å [VF₄N₂ octahedron]", "C1": "3 C (2 at 1.40 and 1 at 1.47 Å)", "C2": "1 H at 1.08 Å, 1 N at 1.34 Å and 1 C at 1.38 Å (N–C–C 123°)", "C3": "1 H at 1.09 Å and 2 C at 1.38 and 1.40 Å (C–C–C 119°)", "F1": "2 V at 1.92 Å (180° apart)", "F2": "1 V at 1.86 Å"}, "shortest_distances_of_other_pairs_Å": {"V–V": 3.85}, "lowest_mixture_of_other_formulas": [{"formula": "C", "share_of_atoms": 0.396}, {"formula": "(NH4)2VF5", "space_group": "Pnma", "share_of_atoms": 0.286, "formation_energy_eV_per_atom": -1.581}, {"formula": "V(NH3)3F3", "space_group": "P2_1/c", "share_of_atoms": 0.191, "formation_energy_eV_per_atom": -1.178, "structure_is_from": "the Materials Project"}, {"formula": "CH4", "space_group": "I-43m", "share_of_atoms": 0.104, "formation_energy_eV_per_atom": -0.258, "structure_is_from": "the Materials Project"}, {"formula": "VN", "space_group": "P-6m2", "share_of_atoms": 0.024, "formation_energy_eV_per_atom": -1.436, "structure_is_from": "the Materials Project"}], "energy_above_that_mixture_meV_per_atom": 182}, "measured": ["Measured at 150 K: a = 3.797 Å, b = 10.769 Å and c = 11.312 Å (Inorganic Chemistry, 2007; COD 4307562). The relaxed volume is 0.3% larger. In the measured cell, the relaxed fractional coordinates put every atom but H within 0.04 Å of its measured place, and every H within 0.19 Å. A measured place of H is often rough, above all where it was found with X-rays, which hardly see H and put it too near the atom that it is bonded to.", "Measured: volume 9.64 Å³/atom (150 K, diffraction)."], "structure": {"cell": {"a": 3.846, "b": 10.69, "c": 11.283}, "sites": [["N", "4i", 0, 0, 0.1877], ["H", "8k", 0.1985, 0.1888, 0.4164], ["H", "8k", 0.1913, 0.1794, 0.1954], ["V", "2a", 0, 0, 0], ["C", "4i", 0, 0, 0.4348], ["C", "8k", 0.1066, 0.1008, 0.2487], ["C", "8k", 0.1069, 0.1054, 0.3712], ["F", "2b", 0.5, 0, 0], ["F", "4g", 0, 0.1743, 0]], "relaxed_in": "r²SCAN+rVV10", "before_relaxation": {"source": "a measured one from the Crystallography Open Database", "space_group": "I222", "cell": {"a": 3.797, "b": 10.769, "c": 11.312}, "sites": [["N", "4i", 0, 0, 0.1882], ["H", "8k", 0.1818, 0.1754, 0.4108], ["H", "8k", 0.1861, 0.1691, 0.2081], ["V", "2a", 0, 0, 0], ["C", "4i", 0, 0, 0.4346], ["C", "8k", 0.1083, 0.0998, 0.2497], ["C", "8k", 0.1092, 0.104, 0.3714], ["F", "2b", 0.5, 0, 0], ["F", "4g", 0, 0.171, 0]]}}, "notes_on_the_results": {"notes": ["DFT reaches this structure both by itself and after a learned potential has taken the relaxation's first steps. No distortion of lower symmetry was looked for, except any that an order of spins or orbitals brings, so the crystal may be unstable against one.", "Through its 2 N and 4 F, V shares corners with 2 V (V–F–V 180°). That count leaves out C.", "The strongest bonds, judged by their lengths, form layers, and the shortest contact between those is H–F at 2.09 Å. Between atoms other than H it is C–F at 3.15 Å."]}, "run_times": {"relaxation_and_ground_state": ["The learned potential PET-OMat, first guess at the structure, which DFT may not use (24 atoms): 13 s on 4 vCPUs (AMD EPYC).", "r²SCAN+rVV10 single point, 3 runs (24 atoms): from 11 s (81 k-points, light settings) to 18 s (40 k-points, spin-polarised) on 4 vCPUs (AMD EPYC), summing to 46 s.", "r²SCAN+rVV10 single point, 8 runs (spin-polarised): from 8 s (24 atoms, 80 k-points, light settings) to 19 s (24 atoms, 192 k-points) on 16 vCPUs (AMD EPYC), summing to 1.8 min.", "r²SCAN+rVV10 relaxation, 5 runs (spin-polarised): from 12 s (24 atoms, 160 k-points, 2 steps) to 46 s (48 atoms, 96 k-points, 5 steps) on 16 vCPUs (AMD EPYC), summing to 2.1 min.", "r²SCAN+rVV10 single point with band energies, 2 runs (48 atoms, 96 k-points, spin-polarised): 49 s (bands at 27 k-points) and 61 s (bands at 68 k-points) on 16 vCPUs (AMD EPYC).", "r²SCAN+rVV10 single point, 2 runs (24 atoms, 192 k-points): 12 s and 15 s (spin-polarised) on 16 vCPUs.", "r²SCAN+rVV10 relaxation, 3 runs (24 atoms): from 17 s (192 k-points, 4 steps) to 19 s (160 k-points, 8 steps) on 16 vCPUs (AMD EPYC), summing to 55 s.", "Together these used 2.0 vCPU-hours."]}}